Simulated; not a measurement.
{"step": "SiH2N(CH3)2* → N(CH3)2* + SiH2*", "face": "HfSi(210)", "about": "Part of a network of reactions for the thermal atomic layer deposition of HfSi on itself. The slab was cut from the crystal at rev-vdW-DF2's lattice (a = 6.878, b = 3.778, c = 5.234 Å), and is 6.0 Å thick, with its lowest 42% of atoms held and Si outermost. In rev-vdW-DF2 it had the lowest surface energy of 39 endings of 9 low-index faces that aren't polar, each in its smallest cell, at chemical potentials midway between those of the film's equilibria with its two neighbouring solids. In rev-vdW-DF2's tests of this slab with Cl, CO and an adatom, a finer k-mesh than the energies' moved an energy of adsorption by up to 0.004 eV (0.2%), a wider cell (where the site was the same) by 0.009 eV (0.5%), and more held layers by 0.07 eV (4.1%), where the percentages are of those energies' mean size.", "method": "Plane-wave PAW DFT in our DFT code. rev-vdW-DF2 made the structures and vibrations, from starts that learned potentials proposed, and r²SCAN+rVV10, optB88-vdW and RPBE are single points on those structures. optB88-vdW is close kin to rev-vdW-DF2, so their agreement shows little, and RPBE has no dispersion, so it binds large fragments too weakly. A star marks what is adsorbed. Each fragment is alone in its cell on a clean face, where a film that grows is crowded and rough. Energies are electronic, with no zero-point energy unless they say so. The slab is Hf24Si24, with its lowest 20 atoms held, in a cell of 1.07 nm² by 22.5 Å, with a dipole correction. Its k-mesh is 2×2 shifted for structures and 3×3 for energies, which are extrapolated from a Gaussian smearing of 0.2 eV. Each energy had a search for lower electronic states. rev-vdW-DF2's also tested for a magnet, and the other methods have spin only where it found one. Wavenumbers are with the slab held still, so by the reduced mass the stretch of a bond to one of its atoms is too low, by up to about half where that atom is much the lighter. Reactants and products are each at their lowest found, and apart, from runs that aren't among those timed here. Atoms count as bonded within 1.22 times the sum of their covalent radii plus 0.1 Å, and hollows of different stacking aren't told apart.", "search": "The learned potential PET-MAD began 18 scans and 40 guesses with the bonds half made, and refined the lowest, which it also tried at 24 other places. Another learned potential climbed from 32 copies of the lowest tops. DFT tried 2 of the lowest paths, and a lower one may exist. Moves between sites and conformers are taken to be faster than the step. One calculator jumped between all these structures, which is the likely cause of any warning on its trajectory's energy.", "known_errors": ["Against 15 barriers of small molecules on Ru, Rh, Ir and NiAl, derived from measurements (three are those of functionals that match molecular beams, one of them RPBE), the mean absolute error was 0.41 eV (46% of the mean size) in rev-vdW-DF2, 0.50 (55%) in r²SCAN+rVV10, 0.35 (39%) in optB88-vdW and 0.16 (18%) in RPBE. On average rev-vdW-DF2 put the 7 from the gas 0.56 eV (77%) too low, the 5 splittings on the surface 0.29 eV (31%) too low and the 3 recombinations 0.28 eV (22%) too high. In rev-vdW-DF2, 29 differences between them of over 0.2 eV (0.87 on average) were 58% off, and 86% had the right sign. So rev-vdW-DF2 missed our pass mark (0.2 eV and 25%, with differences under 50% off and 85% right in sign). RPBE met it. Trends between faces are barely tested. No measured case had a halogen, a precursor or a large ligand, or was on Mo or a silicide.", "A random 162 steps were searched again on PET-MAD alone, about three times as hard and from another seed. In rev-vdW-DF2 its top was over 0.1 eV lower (about 14% of a typical barrier) in 24, and that much higher in 11. Only 10 of the lower ones were converged saddles that lead to the products, and those were at most 0.5 eV lower.", "As a test of the program alone, VASP made r²SCAN+rVV10 single points on the same structures for 1099 steps of smaller fragments without spin. Its barriers differed from our DFT code's by a mean 0.004 eV (0.6% of their mean size), and by at most 0.03."], "outcome": "The top is a saddle that was converged on DFT's forces, with a negative curvature along its mode. DFT relaxations from its two sides gave the structures before and after it. Those could stop at 0.05 eV/Å, so either may be a shelf and no true minimum.", "top_above_the_reactants_eV": {"rev-vdW-DF2": 0.85, "r²SCAN+rVV10": 1.03, "optB88-vdW": 0.83, "RPBE": 0.8, "range": "0.23 eV, 26% of their mean size (0.20 eV without RPBE)"}, "reaction_energy_eV": {"rev-vdW-DF2": 0.42, "r²SCAN+rVV10": 0.54, "optB88-vdW": 0.37, "RPBE": 0.21, "range": "0.33 eV, 86% of their mean size (0.17 eV without RPBE)", "signs": "agree"}, "rates": {"about": "By transition-state theory, at kT/h over the highest in free energy of the top and the two sides, with no tunnelling, diffusion or count of equivalent paths. Where two fragments meet, a constant is per site, and is to be multiplied by both coverages. The adsorbate's atoms vibrate harmonically on a rigid slab, with imaginary modes and those under 50 cm⁻¹ raised to that, which understates the entropy of what is loosely bound.", "°C": [200, 300, 400], "forward": {"rev-vdW-DF2_zero_point_change_to_the_top_eV": -0.08, "rev-vdW-DF2_prefactor_over_the_top_at_300_°C_per_s": "2.5e+13", "log10_rate_constant_per_s": {"rev-vdW-DF2": [5.2, 6.7, 7.8], "r²SCAN+rVV10": [3.2, 5.1, 6.4], "optB88-vdW": [5.4, 6.9, 7.9], "RPBE": [5.8, 7.2, 8.1], "range": [2.6, 2.1, 1.7], "range_without_RPBE": [2.2, 1.8, 1.5]}}, "backward": {"rev-vdW-DF2_zero_point_change_to_the_top_eV": -0.01, "rev-vdW-DF2_prefactor_over_the_top_at_300_°C_per_s": "1.3e+12", "log10_rate_constant_per_s": {"rev-vdW-DF2": [7.6, 8.4, 9.0], "r²SCAN+rVV10": [6.9, 7.8, 8.5], "optB88-vdW": [7.3, 8.1, 8.7], "RPBE": [5.9, 7.0, 7.8], "range": [1.7, 1.4, 1.2], "range_without_RPBE": [0.7, 0.6, 0.5]}}}, "in_rev-vdW-DF2": {"apart": {"SiH2N(CH3)2*": "N to 1 Hf; Si to 2 Hf and 1 Si; H to 1 Hf", "N(CH3)2*": "N to 1 Hf", "SiH2*": "Si to 2 Hf and 1 Si; H to 1 Hf"}, "along_the_path": {"before": {"eV_against_the_top_on_the_structures_mesh": -0.62, "parting_N5–Si10_Å": 1.89, "bonded": "N to 1 Hf; Si to 3 Hf; H to 1 Hf"}, "top": {"eV_against_the_top_on_the_structures_mesh": 0.0, "parting_N5–Si10_Å": 2.88, "bonded": "N to 1 Hf; Si to 3 Hf and 1 Si; H to 1 Hf"}, "after": {"eV_against_the_top_on_the_structures_mesh": -0.03, "parting_N5–Si10_Å": 3.31, "bonded": "N to 1 Hf; Si to 2 Hf and 1 Si; H to 1 Hf"}}, "at_the_top": {"bonds_to_the_slab_Å": {"N5–Hf(s)": [2.1], "Si10–Hf(s)": [2.54, 2.94, 3.33], "Si10–Si(s)": [2.8], "H12–Hf(s)": [2.03]}, "own_bonds_Å": {"C1–N5": 1.46, "N5–C6": 1.46, "Si10–H11": 1.51, "Si10–H12": 1.64}, "bader_charge_e": -0.88, "bader_charges_e": {"C1": 0.33, "N5": -1.14, "C6": 0.31, "Si10": 0.9}, "work_function_eV": {"clean": 4.4, "with_it": 4.12}, "d_band_centre_of_the_bonded_atoms_when_clean_eV": 1.4, "largest_move_of_a_slab_atom_Å": 0.4, "wavenumbers_cm-1": "17i 73 87 109 139 191 204 218 266 297 319 401 501 541 649 921 1022 1054 1103 1109 1209 1244 1378 1399 1408 1426 1427 1445 1483 2051 2861 2870 2908 2913 2965 3000", "structure_Å": "C1 0.00 0.00 2.65; H2 -0.36 -0.77 1.95; H3 0.53 -0.51 3.48; H4 -0.88 0.51 3.08; N5 0.88 0.96 1.99; C6 1.45 1.87 2.98; H7 2.11 2.61 2.51; H8 2.03 1.31 3.74; H9 0.64 2.41 3.51; Si10 3.14 -0.70 1.35; H11 2.99 -0.56 2.84; H12 2.92 -2.31 1.49; Hf(s) 0.99 1.42 -0.05; Si(s) 1.50 -1.08 -0.88; Hf(s) 3.99 0.17 -0.88; Hf(s) 3.34 -3.10 -0.34"}}, "run_times": ["a search for a fragment's poses with the learned potential PET-MAD (60 atoms): 239 s on 16 vCPUs (Intel Xeon).", "a search for a step's saddles with the learned potential PET-MAD (60 atoms): 304 s on 16 vCPUs (AMD EPYC).", "rev-vdW-DF2 search for a saddle and its ends in our DFT code, with the learned potential PET-MAD choosing the steps, 2 runs (60 atoms): 282 to 1,721 s each on 16 vCPUs (AMD EPYC, Intel Xeon).", "rev-vdW-DF2 relaxation of a slab in our DFT code (48 atoms): 69 s on 16 vCPUs (Intel Xeon).", "rev-vdW-DF2 single point on a slab in our DFT code, with a search for lower electronic states, 3 runs (48 to 60 atoms): 25 to 260 s each on 16 vCPUs (AMD EPYC, Intel Xeon).", "r²SCAN+rVV10 single point on a slab in our DFT code, with a search for lower electronic states, 2 runs (48 to 60 atoms): 90 to 94 s each on 16 vCPUs (AMD EPYC).", "optB88-vdW single point on a slab in our DFT code, with a search for lower electronic states, 2 runs (48 to 60 atoms): 44 to 50 s each on 16 vCPUs (AMD EPYC).", "RPBE single point on a slab in our DFT code, with a search for lower electronic states, 2 runs (48 to 60 atoms): 24 to 67 s each on 16 vCPUs (AMD EPYC, Intel Xeon).", "searches for saddles and their ends with a learned potential, and not DFT (60 atoms): 24 s on one shared H100.", "rev-vdW-DF2 force constants of an adsorbate by finite differences in our DFT code, 2 runs (60 atoms): 403 to 625 s each on 16 vCPUs (AMD EPYC)."]}